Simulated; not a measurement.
{"material": "Ti₃Au on InGaAs₂(001)", "family": "metallic compounds on III–V and II–VI semiconductors", "design": {"semiconductor": "InGaAs2", "face": "(001)", "contact": "Ti3Au"}, "name": "Ti₃Au on InGaAs₂(001)", "semiconductor": "InGaAs2", "semiconductor_face": "(001)", "contact": "Ti3Au", "contact_structure": "relaxed from COD 1510314", "contact_space_group": "Pm-3n", "spin": "none, so any magnetic order is left out", "terminating_element": null, "segregated_element": null, "method": "Periodic cells of alternating semiconductor and contact, each with two interfaces and its own orientation of the contact, which takes the strain. The learned potential PET-MAD chose each cell's endings and arrangement. Our DFT code then relaxed all but the semiconductor's middle in r²SCAN (PAW, 480 eV). A barrier joins r²SCAN's Fermi level to the bulk's HSE06 band edges through the electrostatic potential in that middle, with spin–orbit coupling in the valence edge. It and the interface energy are means of the cell's two interfaces. The interface energy is against the bulk semiconductor and the strained contact, whose strain energy is the learned potential's, at the chemical potentials given, which are in the middle of any range that is left free, and against the pure element for any added atoms. That with no reservoir has each cell at the potentials that favour it least, of those that the two crystals allow with the difference between the two mixed elements held as given. A relaxation has settled once its forces are under 0.12 eV/Å and the next step promises under 0.03 eV, or once they are under 0.35 eV/Å and two steps have gained under 0.03 eV.", "check_against_measurements": {"summary": "This method failed its comparison with measurements on such contacts. Against 47 published barriers of cleanly laid contacts on III–V crystals, nearly all pure metals and two on an antimony-covered face, it was 0.30 eV off (root mean square), and 0.19 eV too low on average. The difference between two contacts on one crystal was 0.22 eV off, which is worse than the 0.17 eV of predicting none, though the difference between two semiconductors under one metal did beat that. These compounds, the ordered alloys and interface energies are unchecked. So these values are this method's, and aren't known to be a real contact's.", "properties": {}}, "notes": ["arsenic's chemical potential is against its layers as r²SCAN relaxed them, which lie much further apart than in grey arsenic", "every interface is clean and at 0 K; the search lets the outer 3 to 4 Å of each crystal mix, which for a reactive metal can take up most or all of the contact, as that may be only 11 Å thick", "the search is short and can miss the lowest arrangement, and the barriers have no image lowering or band bending", "the k-mesh is shifted to leave out the zone's centre, so states at a band's very edge aren't sampled; a negative barrier means that the Fermi level lies in the band, and its size is rough", "VASP supplied the band edges' small steps from the k-mesh to the true extrema, and the spin–orbit shift", "the two mixed elements' chemical potentials differ as the energies of formation of InAs and GaAs do, or as nearly as the contact allows", "InGaAs₂ is an ordered crystal, which stands for the alloy with equal parts"], "caution": "Some of these results are doubtful; see the notes after them.", "electron_barrier_eV": -0.1, "hole_barrier_eV": 0.62, "hse06_band_gap_eV": 0.52, "interface_energy_J_per_m2": -0.33, "interface_energy_with_no_reservoir_J_per_m2": 0.25, "values_are": "means over the cells", "cells_without_a_result": 0, "barrier_standard_error_eV": 0.14, "barrier_standard_error_is": "from the difference between a cell's two interfaces", "chemical_potentials_against_the_elements_eV": {"In": -0.36, "Ga": -0.49, "As": -0.36, "Ti": -0.27, "Au": -0.8}, "cells": [{"contact_face": "(110)", "contact_strains_percent": [0.1, -5.7], "area_angstrom2": 103.5, "formula": "As55Au18Ga24In25Ti74", "electron_barrier_eV": -0.1, "hole_barrier_eV": 0.62, "interface_energy_J_per_m2": -0.33, "rough_electron_barriers_at_the_semiconductors_upper_and_lower_faces_from_the_field_in_its_middle_eV": [0.04, -0.25], "k_mesh": [4, 2, 1], "largest_force_eV_per_angstrom": 0.099, "relaxation_settled": true, "thickest_mixed_layer_angstrom": 1.6, "contact_atoms": 92, "contact_atoms_over_3.6_angstrom_from_the_semiconductors": 54, "structure_from_the_learned_potential": {"lattice_angstrom": [[8.308, 0.0, 0.0], [0.0, 12.462, 0.0], [2.031, 0.03, 39.206]], "species": ["Au", "Au", "Au", "Au", "Au", "Au", "Ti", "Ti", "Ti", "Ti", "Ti", "Ti", "Ti", "Ti", "Ti", "Ti", "Ti", "Ti", "Ti", "Ti", "Ti", "Ti", "Ti", "Ti", "As", "As", "As", "As", "As", "As", "Ti", "In", "In", "In", "In", "In", "In", "In", "As", "As", "As", "As", "As", "As", "Ga", "Ga", "Ga", "Ga", "Ga", "Ga", "As", "As", "As", "As", "As", "As", "In", "In", "In", "In", "In", "In", "As", "As", "As", "As", "As", "As", "Ga", "Ga", "Ga", "Ga", "Ga", "Ga", "As", "As", "As", "As", "As", "As", "In", "In", "In", "In", "In", "In", "As", "As", "As", "As", "As", "As", "Ga", "Ga", "Ga", "Ga", "Ga", "Ga", "As", "As", "As", "As", "As", "As", "In", "In", "In", "In", "In", "In", "As", "As", "As", "As", "As", "As", "Ga", "Ga", "Ga", "Ga", "Ga", "Ga", "Ti", "As", "As", "As", "As", "As", "As", "As", "Ti", "Ti", "Ti", "Ti", "Ti", "Ti", "Ti", "Ti", "Ti", "Ti", "Ti", "Ti", "Ti", "Ti", "Ti", "Ti", "Ti", "Ti", "Au", "Au", "Au", "Au", "Au", "Au", "Ti", "Ti", "Ti", "Ti", "Ti", "Ti", "Ti", "Ti", "Ti", "Ti", "Ti", "Ti", "Ti", "Ti", "Ti", "Ti", "Ti", "Ti", "Au", "Au", "Au", "Au", "Au", "Au", "Ti", "Ti", "Ti", "Ti", "Ti", "Ti", "Ti", "Ti", "Ti", "Ti", "Ti", "Ti", "Ti", "Ti", "Ti", "Ti", "Ti", "Ti"], "cartesian_positions_angstrom": [[3.621, 3.699, -15.925], [2.254, 12.015, -15.918], [7.756, 3.711, -15.918], [6.397, 12.018, -15.908], [0.88, 7.862, -15.907], [5.02, 7.866, -15.9], [1.523, 5.262, -15.069], [4.385, 10.5, -15.053], [4.259, 1.069, -15.058], [1.548, 2.162, -15.066], [7.112, 6.324, -15.049], [7.075, 9.39, -15.049], [1.622, 9.933, -14.163], [0.175, 12.017, -14.146], [4.32, 5.78, -14.117], [7.028, 1.635, -14.127], [2.995, 7.854, -14.074], [5.647, 3.705, -14.071], [0.096, 4.172, -13.122], [2.917, 3.215, -13.062], [0.242, 7.371, -13.049], [5.842, 11.6, -12.868], [5.755, 8.348, -12.87], [2.794, 12.408, -12.839], [7.853, 9.862, -12.67], [3.78, 9.958, -12.639], [4.858, 1.572, -12.639], [2.171, 5.703, -12.592], [0.808, 1.711, -12.628], [6.474, 5.802, -12.571], [0.112, 11.918, -11.295], [4.393, 4.326, -10.914], [2.264, 10.294, -10.26], [6.057, 10.228, -10.173], [6.212, 1.036, -10.25], [2.009, 7.345, -10.211], [2.244, 1.225, -10.132], [6.179, 7.226, -10.096], [4.061, 6.243, -8.786], [0.023, 1.994, -8.836], [8.31, 10.5, -8.737], [4.274, 1.983, -8.662], [8.289, 6.31, -8.812], [4.128, 10.39, -8.441], [-0.006, 0.058, -7.289], [8.302, 4.187, -7.424], [8.317, 8.314, -7.354], [4.164, 12.479, -7.144], [4.158, 4.162, -7.317], [4.151, 8.282, -7.196], [6.27, 0.003, -5.883], [6.247, 4.157, -5.987], [6.267, 8.306, -5.931], [2.046, 12.471, -5.896], [2.06, 4.145, -5.995], [2.047, 8.301, -5.922], [6.231, 10.385, -4.323], [6.231, 2.077, -4.323], [6.231, 6.231, -4.323], [2.077, 10.385, -4.323], [2.077, 2.077, -4.323], [2.077, 6.231, -4.323], [0.0, 10.385, -2.726], [8.308, 2.077, -2.726], [8.308, 6.231, -2.726], [4.154, 10.385, -2.726], [4.154, 2.077, -2.726], [4.154, 6.231, -2.726], [0.0, 0.0, -1.363], [8.308, 4.154, -1.363], [8.308, 8.308, -1.363], [4.154, 12.462, -1.363], [4.154, 4.154, -1.363], [4.154, 8.308, -1.363], [6.231, 0.0, 0.0], [6.231, 4.154, 0.0], [6.231, 8.308, 0.0], [2.077, 12.462, 0.0], [2.077, 4.154, 0.0], [2.077, 8.308, 0.0], [6.231, 10.385, 1.597], [6.231, 2.077, 1.597], [6.231, 6.231, 1.597], [2.077, 10.385, 1.597], [2.077, 2.077, 1.597], [2.077, 6.231, 1.597], [0.0, 10.385, 3.195], [8.308, 2.077, 3.195], [8.308, 6.231, 3.195], [4.154, 10.385, 3.195], [4.154, 2.077, 3.195], [4.154, 6.231, 3.195], [0.0, 0.0, 4.557], [8.308, 4.154, 4.557], [8.308, 8.308, 4.557], [4.154, 12.462, 4.557], [4.154, 4.154, 4.557], [4.154, 8.308, 4.557], [6.23, 0.005, 5.886], [6.238, 4.222, 5.926], [6.24, 8.367, 5.914], [2.068, 12.407, 5.97], [2.079, 4.083, 5.923], [2.07, 8.317, 5.956], [2.134, 6.178, 7.464], [6.202, 2.105, 7.428], [6.267, 6.331, 7.529], [6.208, 10.432, 7.527], [2.084, 2.025, 7.574], [2.018, 10.353, 7.642], [4.208, 1.989, 9.11], [8.24, 2.032, 9.077], [4.179, 6.098, 9.166], [4.157, 10.323, 9.179], [8.199, 10.396, 9.285], [0.106, 6.218, 9.198], [7.254, 12.54, 10.252], [7.711, 4.048, 10.427], [4.751, 12.419, 10.465], [7.497, 8.326, 10.493], [4.575, 8.229, 10.504], [4.736, 3.95, 10.537], [2.004, 6.96, 11.102], [2.298, 4.447, 11.413], [1.578, 10.007, 12.529], [2.797, 1.472, 12.561], [7.097, 1.643, 12.567], [8.297, 5.9, 12.616], [5.61, 10.034, 12.661], [4.462, 5.997, 12.642], [6.345, 4.197, 12.801], [6.404, 7.595, 12.879], [3.61, 11.542, 12.912], [0.763, 0.014, 13.018], [0.826, 3.214, 12.976], [3.558, 8.396, 13.035], [3.614, 3.699, 13.791], [2.225, 5.793, 13.938], [0.834, 7.926, 13.993], [6.341, 12.066, 14.088], [4.957, 1.667, 14.016], [7.754, 9.993, 14.071], [7.73, 5.269, 14.988], [2.227, 10.511, 15.022], [2.174, 1.108, 15.043], [7.758, 2.171, 15.024], [4.953, 9.444, 15.074], [5.013, 6.364, 15.062], [1.532, 3.741, 15.794], [5.646, 3.738, 15.798], [7.07, 7.898, 15.85], [2.886, 7.875, 15.842], [4.279, 12.053, 15.87], [0.116, 12.041, 15.887], [0.83, 9.448, 16.827], [3.582, 5.294, 16.795], [6.356, 1.157, 16.833], [0.819, 6.324, 16.804], [3.578, 2.182, 16.794], [6.355, 10.472, 16.852], [6.361, 5.811, 17.719], [0.82, 1.667, 17.731], [3.579, 9.96, 17.739], [7.748, 3.742, 17.71], [2.198, 12.043, 17.76], [4.97, 7.883, 17.756], [7.739, 8.393, 18.62], [2.203, 4.249, 18.592], [4.964, 0.094, 18.617], [2.204, 7.38, 18.619], [4.98, 3.235, 18.596], [7.747, 11.537, 18.629], [0.126, 5.812, 19.566], [2.898, 1.668, 19.564], [5.666, 9.968, 19.581], [4.279, 5.81, 19.566], [7.048, 1.666, 19.568], [1.509, 9.966, 19.58], [6.368, 7.383, 20.532], [0.818, 3.234, 20.508], [3.598, 11.544, 20.527], [6.347, 4.244, 20.514], [0.81, 0.092, 20.532], [3.584, 8.393, 20.528], [3.573, 3.738, 21.399], [6.358, 12.05, 21.402], [0.826, 7.886, 21.412], [4.972, 1.669, 21.411], [7.742, 9.963, 21.425], [2.197, 5.81, 21.414], [4.962, 6.314, 22.324], [7.733, 2.175, 22.313], [2.195, 10.474, 22.311], [7.743, 5.305, 22.327], [2.209, 1.164, 22.318], [4.982, 9.454, 22.321]]}, "structure_relaxed_in_r2scan": {"lattice_angstrom": [[8.308, 0.0, 0.0], [0.0, 12.462, 0.0], [2.029, 0.018, 39.195]], "species": ["Au", "Au", "Au", "Au", "Au", "Au", "Ti", "Ti", "Ti", "Ti", "Ti", "Ti", "Ti", "Ti", "Ti", "Ti", "Ti", "Ti", "Ti", "Ti", "Ti", "Ti", "Ti", "Ti", "As", "As", "As", "As", "As", "As", "Ti", "In", "In", "In", "In", "In", "In", "In", "As", "As", "As", "As", "As", "As", "Ga", "Ga", "Ga", "Ga", "Ga", "Ga", "As", "As", "As", "As", "As", "As", "In", "In", "In", "In", "In", "In", "As", "As", "As", "As", "As", "As", "Ga", "Ga", "Ga", "Ga", "Ga", "Ga", "As", "As", "As", "As", "As", "As", "In", "In", "In", "In", "In", "In", "As", "As", "As", "As", "As", "As", "Ga", "Ga", "Ga", "Ga", "Ga", "Ga", "As", "As", "As", "As", "As", "As", "In", "In", "In", "In", "In", "In", "As", "As", "As", "As", "As", "As", "Ga", "Ga", "Ga", "Ga", "Ga", "Ga", "Ti", "As", "As", "As", "As", "As", "As", "As", "Ti", "Ti", "Ti", "Ti", "Ti", "Ti", "Ti", "Ti", "Ti", "Ti", "Ti", "Ti", "Ti", "Ti", "Ti", "Ti", "Ti", "Ti", "Au", "Au", "Au", "Au", "Au", "Au", "Ti", "Ti", "Ti", "Ti", "Ti", "Ti", "Ti", "Ti", "Ti", "Ti", "Ti", "Ti", "Ti", "Ti", "Ti", "Ti", "Ti", "Ti", "Au", "Au", "Au", "Au", "Au", "Au", "Ti", "Ti", "Ti", "Ti", "Ti", "Ti", "Ti", "Ti", "Ti", "Ti", "Ti", "Ti", "Ti", "Ti", "Ti", "Ti", "Ti", "Ti"], "cartesian_positions_angstrom": [[3.619, 3.725, -15.949], [2.263, 12.033, -15.924], [7.767, 3.732, -15.941], [6.391, 12.045, -15.919], [0.872, 7.884, -15.931], [5.035, 7.895, -15.909], [1.524, 5.29, -15.082], [4.396, 10.509, -15.052], [4.258, 1.092, -15.033], [1.544, 2.186, -15.07], [7.104, 6.336, -15.06], [7.093, 9.428, -15.016], [1.617, 9.95, -14.155], [0.169, 12.034, -14.162], [4.319, 5.815, -14.128], [7.045, 1.653, -14.095], [2.995, 7.894, -14.102], [5.66, 3.713, -14.112], [0.089, 4.2, -13.14], [2.944, 3.279, -13.139], [0.255, 7.414, -13.113], [5.863, 11.609, -12.908], [5.753, 8.378, -12.876], [2.768, 12.426, -12.872], [7.87, 9.862, -12.604], [3.786, 10.004, -12.622], [4.835, 1.596, -12.613], [2.141, 5.732, -12.59], [0.843, 1.785, -12.606], [6.494, 5.835, -12.569], [0.159, 12.006, -11.318], [4.43, 4.376, -10.998], [2.166, 10.167, -10.333], [6.056, 10.208, -10.207], [6.162, 0.976, -10.283], [2.023, 7.278, -10.219], [2.268, 1.142, -10.092], [6.241, 7.243, -10.13], [4.099, 6.273, -8.778], [-0.006, 1.952, -8.844], [8.276, 10.464, -8.705], [4.276, 1.983, -8.655], [8.305, 6.277, -8.782], [4.078, 10.421, -8.508], [-0.023, 0.029, -7.285], [8.276, 4.159, -7.434], [8.329, 8.296, -7.334], [4.166, 12.475, -7.158], [4.149, 4.183, -7.334], [4.153, 8.317, -7.234], [6.256, -0.002, -5.871], [6.236, 4.148, -5.977], [6.261, 8.311, -5.927], [2.045, 12.466, -5.896], [2.044, 4.139, -5.998], [2.062, 8.306, -5.912], [6.231, 10.385, -4.323], [6.231, 2.077, -4.323], [6.231, 6.231, -4.323], [2.077, 10.385, -4.323], [2.077, 2.077, -4.323], [2.077, 6.231, -4.323], [0.0, 10.385, -2.726], [8.308, 2.077, -2.726], [8.308, 6.231, -2.726], [4.154, 10.385, -2.726], [4.154, 2.077, -2.726], [4.154, 6.231, -2.726], [0.0, 0.0, -1.363], [8.308, 4.154, -1.363], [8.308, 8.308, -1.363], [4.154, 12.462, -1.363], [4.154, 4.154, -1.363], [4.154, 8.308, -1.363], [6.231, 0.0, 0.0], [6.231, 4.154, 0.0], [6.231, 8.308, 0.0], [2.077, 12.462, 0.0], [2.077, 4.154, 0.0], [2.077, 8.308, 0.0], [6.231, 10.385, 1.597], [6.231, 2.077, 1.597], [6.231, 6.231, 1.597], [2.077, 10.385, 1.597], [2.077, 2.077, 1.597], [2.077, 6.231, 1.597], [0.0, 10.385, 3.195], [8.308, 2.077, 3.195], [8.308, 6.231, 3.195], [4.154, 10.385, 3.195], [4.154, 2.077, 3.195], [4.154, 6.231, 3.195], [0.0, 0.0, 4.557], [8.308, 4.154, 4.557], [8.308, 8.308, 4.557], [4.154, 12.462, 4.557], [4.154, 4.154, 4.557], [4.154, 8.308, 4.557], [6.23, -0.001, 5.886], [6.236, 4.197, 5.917], [6.233, 8.359, 5.91], [2.071, 12.406, 5.955], [2.079, 4.085, 5.918], [2.074, 8.312, 5.941], [2.117, 6.181, 7.47], [6.218, 2.087, 7.457], [6.28, 6.304, 7.509], [6.19, 10.424, 7.541], [2.111, 2.02, 7.567], [2.028, 10.344, 7.636], [4.213, 1.962, 9.132], [8.28, 2.035, 9.075], [4.187, 6.083, 9.136], [4.141, 10.33, 9.198], [8.214, 10.347, 9.25], [0.078, 6.222, 9.187], [7.307, 12.501, 10.219], [7.773, 4.05, 10.467], [4.836, 12.404, 10.51], [7.441, 8.29, 10.489], [4.589, 8.208, 10.488], [4.77, 3.936, 10.552], [2.148, 6.83, 11.051], [2.338, 4.349, 11.448], [1.586, 10.063, 12.507], [2.762, 1.463, 12.553], [7.094, 1.635, 12.573], [8.316, 5.95, 12.569], [5.61, 10.05, 12.623], [4.465, 6.016, 12.6], [6.344, 4.193, 12.82], [6.412, 7.616, 12.896], [3.63, 11.566, 12.944], [0.738, 0.032, 13.051], [0.797, 3.221, 13.007], [3.546, 8.413, 13.009], [3.611, 3.706, 13.816], [2.226, 5.818, 13.936], [0.827, 7.968, 14.009], [6.342, 12.072, 14.116], [4.941, 1.645, 14.026], [7.744, 10.024, 14.081], [7.731, 5.31, 14.941], [2.23, 10.535, 15.007], [2.172, 1.136, 15.043], [7.751, 2.191, 15.029], [4.956, 9.464, 15.056], [5.004, 6.38, 15.01], [1.518, 3.761, 15.816], [5.656, 3.753, 15.805], [7.054, 7.916, 15.853], [2.892, 7.906, 15.85], [4.265, 12.061, 15.895], [0.124, 12.064, 15.911], [0.816, 9.453, 16.822], [3.572, 5.302, 16.781], [6.341, 1.151, 16.826], [0.827, 6.36, 16.777], [3.584, 2.223, 16.791], [6.362, 10.509, 16.855], [6.356, 5.824, 17.702], [0.817, 1.69, 17.733], [3.578, 9.973, 17.74], [7.743, 3.763, 17.702], [2.197, 12.061, 17.748], [4.966, 7.896, 17.73], [7.736, 8.411, 18.633], [2.207, 4.275, 18.612], [4.958, 0.116, 18.636], [2.195, 7.388, 18.626], [4.975, 3.239, 18.603], [7.743, 11.54, 18.649], [0.124, 5.825, 19.551], [2.894, 1.682, 19.562], [5.662, 9.978, 19.575], [4.28, 5.826, 19.552], [7.045, 1.678, 19.563], [1.506, 9.978, 19.577], [6.364, 7.386, 20.511], [0.812, 3.234, 20.49], [3.589, 11.543, 20.506], [6.351, 4.269, 20.485], [0.813, 0.116, 20.512], [3.587, 8.416, 20.502], [3.575, 3.753, 21.396], [6.357, 12.059, 21.404], [0.827, 7.901, 21.413], [4.972, 1.68, 21.4], [7.744, 9.98, 21.412], [2.197, 5.827, 21.395], [4.974, 6.347, 22.316], [7.733, 2.193, 22.326], [2.198, 10.502, 22.327], [7.734, 5.296, 22.316], [2.202, 1.157, 22.32], [4.974, 9.452, 22.312]]}}], "notes_on_the_results": {"notes": ["in cell 1 the two interfaces together are rich in the semiconductor's anions, as the search could choose among a face's endings and add atoms; a real contact with fewer to draw on could have another barrier", "at electron barriers under 0.17 eV the Fermi level is inside r²SCAN's own conduction band, whose electrons may hold the barrier up", "in its cell the two crystals have mixed, so the interface isn't abrupt: the barrier there is that of the mixed layer found, and not of the contact's own crystal and face, and the interface energy includes the heat of that reaction, as far as this thin cell and short search let it go", "the search could add or remove atoms at the chemical potentials given, as if from a reservoir, and the interface energy includes what that gained; had the two crystals been their only source, with pure elements left over or the alloy's proportions shifted, the same cells would give 0.25 J/m², or less if those elements reacted in turn", "along (001) this ordered alloy is a stack of pure planes, and the search tried only three of each face's four endings, so which parent compound's layer meets the contact, and a surplus of up to a plane, may come from that limit or from only a slight preference", "the calculated gap is 0.2 to 0.4 eV narrower than the measured one"]}, "run_times": ["structure search with the learned potential PET-MAD (196 atoms): 902 s on 16 vCPUs (AMD EPYC).", "r²SCAN relaxation in our DFT code (196 atoms): 254 s on 60 vCPUs (AMD EPYC).", "r²SCAN single point in our DFT code (196 atoms): 586 s on 60 vCPUs (AMD EPYC)."]}